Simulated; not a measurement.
{"formula": "TaNb2Rh5", "space_group": "Pbam", "property": "orbital make-up of the electronic states", "method": {"name": "r²SCAN, with Löwdin's projections of the states", "program": "our DFT code", "known_error": "In our tests on 61 crystals, our DFT code and VASP agreed within 0.05 eV on a centre and 1 point on a share nine times in ten, but another choice of orbitals often changes a share by 10 to 60% of itself, and typically moves a centre by 0.1 eV, or by 0.3 for an early metal's d and 0.7 for a metal's p."}, "notes": ["Our DFT code projects the states on free atoms' orbitals, made orthogonal by Löwdin's method, and our own script averages over energy, so counts and shares are approximate.", "A shell's centre is the mean energy of the middle 80% of its filled states, over all its element's atoms, and its marks are the means around their 10% and 90% points. Its count includes its share of the bonds, so a formally empty shell has one too.", "Energies are from the Fermi level, and states are counted down to −12 eV, or −17 for Ta 5d and Nb 4d. A shell may have gaps between its marks, so its centre is a mean and needn't be a level. Weight in a distant band can pull a mark far out, and the centre too.", "Densities of states are of both spins, and are converged to about 5%, except beside narrow peaks and in dips. Those at the Fermi level are averaged over about 0.1 eV, so beside a steep edge they take in its tail.", "The rest of the states lies in shells that aren't named, such as most elements' outer s, or in no orbital, as between the atoms. Most metals' empty p shells aren't projected on, so their neighbours' counts and shares take in part of that weight.", "These states are calculated without spin–orbit coupling, which would split Ta 5d."], "structure": {"cell": {"a": 5.561, "b": 11.068, "c": 3.961}, "sites": [["Ta", "2a", 0, 0, 0], ["Nb", "4h", 0.1952, 0.3588, 0.5], ["Rh", "2c", 0, 0.5, 0], ["Rh", "4g", 0.0348, 0.7538, 0], ["Rh", "4h", 0.2201, 0.1154, 0.5]], "relaxed_in": "r²SCAN", "starting_structure": "a calculated one from the Alexandria database"}, "values": {"filled_shells": {"Ta 5d": {"electrons_per_atom": 3.7, "centre_eV": -3.09, "lower_mark_eV": -5.3, "upper_mark_eV": -0.4}, "Nb 4d": {"electrons_per_atom": 4.0, "centre_eV": -3.28, "lower_mark_eV": -5.4, "upper_mark_eV": -0.7}, "Rh 4d": {"electrons_per_atom": 8.2, "centre_eV": -3.28, "lower_mark_eV": -5.2, "upper_mark_eV": -1.3}}, "states_at_the_fermi_level_per_eV_per_atom": 0.82, "mean_states_per_eV_per_atom_in_ranges_from_the_fermi_level": {"−1.5 to 0 eV": 0.72, "−0.3 to 0 eV": 0.7, "0 to 0.3 eV": 1.05, "0 to 1.5 eV": 0.98}, "shares_at_the_fermi_level_percent": {"Rh 4d": 45, "Nb 4d": 28, "Ta 5d": 19, "the rest": 8}, "states_at_the_fermi_level_per_eV_per_atom_of_its_element": {"Ta 5d": 1.23, "Nb 4d": 0.92, "Rh 4d": 0.59}}, "ground_state": {"method": "r²SCAN", "program": "our DFT code", "energy_above_hull_meV_per_atom": 46, "magnetic_order": "none"}, "notes_on_the_results": {"notes": ["Within 1.5 eV of the Fermi level the density of states, per eV and atom and averaged over about 0.1 eV, is highest (1.24) at +1.35 eV. Within 1.5 eV of the Fermi level it is lowest (0.55) at −0.70 eV."]}, "run_times": {"this_property": ["Our DFT code, r²SCAN single point with density of states (16 atoms, 252 k-points, 1,224-point k-mesh for the density of states): 71 s on 16 vCPUs (Intel Xeon)."]}}